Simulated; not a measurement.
{"formula": "LiSr3NbO6", "space_group": "R-3c", "property": "orbital make-up of the electronic states", "method": {"name": "r²SCAN, with Löwdin's projections of the states", "program": "our DFT code", "known_error": "In our tests on 61 crystals, our DFT code and VASP agreed within 0.05 eV on a centre and 1 point on a share nine times in ten, but another choice of orbitals often changes a share by 10 to 60% of itself, and typically moves a centre by 0.1 eV, or by 0.3 for an early metal's d and 0.7 for a metal's p."}, "notes": ["Our DFT code projects the states on free atoms' orbitals, made orthogonal by Löwdin's method, and our own script averages over energy, so counts and shares are approximate.", "A shell's centre is the mean energy of the middle 80% of its filled states, over all its element's atoms, and its marks are the means around their 10% and 90% points. Its count includes its share of the bonds, so a formally empty shell has one too.", "What a shell has below the lowest energy that is counted, as in the 2s bands of N, O and F, is left out, so its count can be short.", "Energies are from the valence-band top, and states are counted down to −12 eV. A shell may have gaps between its marks, so its centre is a mean and needn't be a level. Weight in a distant band can pull a mark far out, and the centre too.", "The shares of the highest filled and the lowest empty state are means over any states that are degenerate with them. Those within 0.3 eV can differ, since a flatter band nearby can outweigh that state.", "The rest of the states lies in shells that aren't named, such as most elements' outer s, or in no orbital, as between the atoms. Most metals' empty p shells aren't projected on, so their neighbours' counts and shares take in part of that weight.", "The empty d shell of Sr is projected on for the shares, and not for the counts.", "The d shell of Sr is wide enough to take in part of the neighbours' states, so its weight in the filled states can be too high.", "The remaining notes are on the crystal's structure and ground state.", "In a wide-gap oxide of Ti, V, Nb, Ta, Mo or W, the gap in r²SCAN is typically 0 to 15% below the measured edge of absorption, by our tests."], "structure": {"cell": {"a": 9.802, "c": 11.17}, "sites": [["Li", "6a", 0, 0, 0.25], ["Sr", "18e", 0.3534, 0, 0.25], ["Nb", "6b", 0, 0, 0], ["O", "36f", 0.0243, 0.1763, 0.3955]], "relaxed_in": "r²SCAN", "starting_structure": "a calculated one from the Materials Project"}, "values": {"filled_shells": {"Nb 4d": {"electrons_per_atom": 2.6, "centre_eV": -3.15, "lower_mark_eV": -3.5, "upper_mark_eV": -2.7}, "O 2p": {"electrons_per_atom": 5.2, "centre_eV": -1.5, "lower_mark_eV": -3.2, "upper_mark_eV": -0.3}}, "shares_within_0.3_eV_of_the_valence_band_top_percent": {"O 2p": 96, "Sr 4d": 2, "the rest": 2}, "shares_within_0.3_eV_of_the_conduction_band_bottom_percent": {"Nb 4d": 56, "Sr 4d": 24, "O 2p": 15, "the rest": 6}, "shares_of_the_highest_filled_state_percent": {"O 2p": 97, "Sr 4d": 1, "the rest": 2}, "shares_of_the_lowest_empty_state_percent": {"Nb 4d": 52, "Sr 4d": 30, "O 2p": 12, "the rest": 6}}, "ground_state": {"method": "r²SCAN", "program": "our DFT code", "energy_above_hull_meV_per_atom": 0, "magnetic_order": "none"}, "run_times": {"this_property": ["Our DFT code, r²SCAN single point with density of states, 2 runs (22 atoms, 4×4×4 k-mesh, 8×8×8 k-mesh for the density of states): 17 to 18 s each on 16 vCPUs (AMD EPYC).", "Of these, the runs added for the analysis of the shells (methods run: r²SCAN) used 4.8 vCPU-minutes.", "Of these, the runs added for the analysis of the band edges (methods run: r²SCAN) used 4.5 vCPU-minutes.", "A calculation may also rest on runs that weren't added for it."]}}